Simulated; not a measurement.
{"formula": "AuSc2NpO8", "space_group": "C2/m", "property": "Mössbauer parameters", "of": {"nucleus": "197Au"}, "method": {"name": "r²SCAN", "program": "dft", "known_error": "Those of linear gold(I) were 11 to 38% too small, and those of square-planar gold(III) up to 1.9 mm/s off, most of all where the measured one is near zero."}, "notes": ["Spin–orbit coupling is left out, which can move the gradients at and beside Au and Np. In our tests it moved some heavy elements' by next to nothing, and Bi's in Bi₂Se₃ by over half.", "Where the asymmetry is near 1, the signs and Vzz's axis say little.", "The remaining notes are on the crystal's structure and ground state.", "Where empty 5f levels set the gap, that in r²SCAN can be far narrower than a hybrid functional's, and we haven't tested it against measurement."], "values": {"sites": {"Au": {"isomer_shift_mm_per_s": null, "quadrupole_splitting_mm_per_s": 0.22, "Vzz_1e21_V_per_m2": 1.92, "asymmetry": 0.81, "Vzz_axis": "at 57° to its shortest bond (to O)"}}}, "structure": {"cell": {"a": 7.111, "b": 6.607, "c": 6.665, "beta": 97.06}, "sites": [["Au", "2a", 0, 0, 0], ["Sc", "4i", 0.4718, 0, 0.2336], ["Np", "2c", 0, 0, 0.5], ["O", "4g", 0, 0.3035, 0], ["O", "4h", 0, 0.3005, 0.5], ["O", "4i", 0.1833, 0, 0.2499], ["O", "4i", 0.2203, 0, 0.6802]], "relaxed_in": "r²SCAN", "starting_structure": "a calculated one from the Alexandria database"}, "ground_state": {"method": "r²SCAN", "program": "dft", "energy_above_hull_meV_per_atom": 71, "magnetic_order": "none"}, "notes_on_the_results": {"notes": ["The parameters are for atoms at rest. Velocities are for the γ ray of 77.3 keV. The splitting has the sign of eQVzz, for the ground level's tabulated quadrupole moment Q of +547 mb (Stone, IAEA, INDC(NDS)-0833, 2021).", "At Au the isomer shift comes out as +0.71 mm/s.", "By Löwdin's projections in the DFT code, Au's d orbitals hold 8.96 electrons, and dxy + dx²−y² − (dxz + dyz)/2 − dz² is −0.40, with z along the axis of Vzz. These counts move charge from anions to cations, so they compare only between sites with like neighbours, and to about 0.03 electron. A positive imbalance makes Vzz more positive, but uneven p orbitals, which aren't counted, often outweigh it.", "The isomer shift is against a source in Pt, from the density at the nucleus by a straight line that is fitted to the measured shifts of 12 sites. It misses those by nearly a fifth of their range, so the shift isn't given as a value."]}, "run_times": {"this_property": ["r²SCAN single point with electric field gradients (12 atoms, 256 k-points): 16 s on 4 vCPUs (Intel Xeon).", "r²SCAN single point (12 atoms, 256 k-points): 55 s on 4 vCPUs (Intel Xeon).", "Together these used 4.7 vCPU-minutes."]}}